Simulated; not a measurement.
{"formula": "SnO", "space_group": "Pmn2_1", "property": "point defect", "of": {"defect": "Sb on Sn's site"}, "method": {"name": "HSE06 supercell at one k-point, with the atoms held where r²SCAN+rVV10 left them after a search in PBEsol, and corrected for its size", "program": "VASP 6.6.1, with our DFT code for the band gap and the permittivities, and pydefect 0.10.1 for the correction"}, "notes": ["Charges from +1 to −1 were calculated, in a supercell of 48 atoms whose images lie 9.9 Å apart. There, at one mean-value k-point, away from Γ, VASP relaxed eleven defect structures with PBEsol, and then, with r²SCAN+rVV10, the best at each charge that the defect held. A relaxation stops, often at its first step in the second functional, once it is predicted to gain under 4 meV more in the first or 8 meV in the second, and that gain is counted. One that runs out of steps may have up to 50 meV left. The size correction (after Kumagai and Oba) uses a static permittivity of 9.5 to 13.9 by axis.", "Only the nearest neighbours are listed, so longer bonds may be left out.", "The remaining notes are on the crystal's structure and ground state.", "A real form can lie above another if it is made at high pressure or temperature. DFT can also misrank two forms, as r²SCAN puts rutile above anatase, and hcp Co above bcc.", "The gap in r²SCAN+rVV10 is typically 20 to 30% too narrow, by our tests."], "caution": "The crystal's structure or ground state is in some doubt; see the notes after the results.", "values": {"host_band_gap_eV": 2.08, "stable_charges": [1, -1], "transition_levels": [{"charges": "+1/-1", "above_valence_band_eV": 1.76, "below_conduction_band_eV": 0.32}]}, "structure": {"cell": {"a": 3.303, "b": 5.757, "c": 4.001}, "sites": [["Sn", "2a", 0, 0.2295, 0], ["O", "2a", 0, 0.8936, 0.2156]], "relaxed_in": "r²SCAN+rVV10", "starting_structure": "a calculated one from the Materials Project"}, "ground_state": {"method": "r²SCAN+rVV10", "program": "our DFT code", "energy_above_hull_meV_per_atom": 130, "magnetic_order": "none"}, "notes_on_the_results": {"notes": ["VASP then ran HSE06 on two of the defect's structures and on the perfect cell, with the atoms held. Those are the states that were stable in r²SCAN or might become so, and the hybrid hasn't tested any other charge. The valence-band top is the perfect cell's highest level, moved by r²SCAN's step from its k-point to the true top, and the gap of 2.1 eV is HSE06's by our DFT code. These values leave out spin–orbit coupling, which narrows the ground state's gap by 0.08 eV.", "As the Fermi level rises through the gap, the defect's charge goes from +1 to −1. (+1/−1) lies 1.76 eV above the valence-band top and 0.32 eV below the conduction-band bottom. It takes more than one electron at once (negative U), and there the charge 0 lies 0.28 eV higher by a hydrogen-like estimate.", "Counting from the valence-band top, the study from r²SCAN+rVV10's energies, in the same gap, has (+1/−1) at 1.70 eV.", "At a charge of +1, it has 3 O at 2.00 Å, where Sn had 3 O at 2.12 Å. At a charge of −1, it has 2 O at 2.08 Å, where Sn had 3 O at 2.12 Å (of which 1 O is now 3.31 Å away), and lies 0.3 Å off the site, and one O atom has moved 1.0 Å away from the defect's site.", "The remaining notes are on the crystal's structure and ground state.", "Another structure of this formula, a measured one (COD 1100021) in space group P4/nmm, lies 91 meV per atom below the crystal."], "on_the_method": {"known_error": "Twenty donors' levels were 0.13 eV from measured ones on average, but the eight deeper than 0.1 eV were 0.3 off and the worst 1.2."}}, "run_times": {"this_property": ["Our DFT code, r²SCAN single point, 2 runs (4 atoms): 3 s (120 k-points) and 7 s (490 k-points) on 4 vCPUs (Intel Xeon 6975P-C).", "Our DFT code, r²SCAN single point with band energies, 3 runs (4 atoms, 120 k-points): from 3 s (bands at 20 k-points) to 8 s (bands at 151 k-points) on 4 vCPUs, summing to 15 s.", "Our DFT code, HSE06 single point with band energies (4 atoms, 120 k-points, bands at 5 k-points): 32 s on 16 vCPUs (AMD EPYC).", "Our DFT code, r²SCAN single point with band energies (4 atoms, 315 k-points, bands at 4 k-points): 5 s on 4 vCPUs (AMD EPYC).", "Our DFT code, r²SCAN DFPT Γ-point phonons, permittivity and Born charges with their ground state (4 atoms, 180 k-points, further k-points of its own for the field's response): 30 s on 4 vCPUs (Intel Xeon 6975P-C).", "pydefect, finite-size charge corrections, 12 runs: 2 to 3 s each on 4 vCPUs, summing to 29 s.", "Its runs, timed or not, include those on the perfect crystal, and the semilocal search for the defect's structures."]}}